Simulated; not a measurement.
{"material": "amorphous SiO₂/largely crystalline HfO₂ with an oxide layer of Ac, at 10.9×10¹⁴ cations/cm²", "family": "thinner and thicker dipole layers between amorphous silica and largely crystalline hafnia", "design": {"dopant": "Ac", "codopant": null, "share": 50, "cations": 12}, "added_cations_1e14_per_cm2": {"Ac": 10.88}, "method": "Learned potentials made this structure. NEP89 quenched the two films, and PET-MAD relaxed them, and then, with every mass set to 25 u, melted the middle of the stack at 5000 K, held it at 3200 K for 4.5 ps, cooled it to 1400 K in 9 ps and then to 100 K, and relaxed it. r²SCAN at 500 eV (PAW, Γ point, dipole correction) then relaxed it for up to 12 steps, towards 0.12 eV/Å. Atoms tagged 0 stayed where the potentials put them, and those tagged 2 moved as one body. The undoped stacks' and crystalline oxides' values were calculated beforehand in the DFT code, with the same PAW files. A threshold shift is the vacuum step of a blank, which is the same stack with a layer of HfO₂, less this stack's. The blank's layer has as many cations as this one. What HSE06 adds to the blank is taken from a blank with eight. No cell was tested for whether bonds still join the silica to the hafnia.", "check_against_measurements": "At this dose the method failed its check. With La, Al and Y, mean shifts from the blank were 0.37 V off, where predicting no shift gives 0.29, though the three came out in the measured order. From the stack with no layer, which wasn't the check's zero, they were 0.20 V off. The measured values were interpolated or scaled from other doses, and the other elements and quantities are unchecked at this one. No measured shift was compared for Ac.", "limits": "There is no silicon channel, gate metal or fixed charge, and the layer was put at the interface by hand. The potentials have no explicit long-range electrostatics. PET-MAD's energies favour large dipoles more than r²SCAN's do, so it probably exaggerates differences between layers. The slab's free faces can set its gap. The melt's height is fixed by an assumed volume for each oxide, which the added thickness mostly repeats.", "note": "This is one small glass. Its step scatters from glass to glass by 0.6 to 1.2 V, depending on the layer, so only the mean of many is a prediction. A state's shares are as the DFT code divides it among the atoms, and another division would give other shares.", "zero_of_the_shifts": "The blank only adds HfO₂ to HfO₂, which should shift nothing, yet its vacuum step lies 0.41 ± 0.05 V from that of the stack with no layer, for an unknown cause. So the zero of these shifts is unsure by about that much, and those from the blank were mostly more negative than the measured ones.", "threshold_shift_of_all_cells_V": {"mean": -0.761, "standard_error": 0.081, "cells": 127, "mean_from_the_stack_with_no_layer": -0.349}, "r2SCAN": {"vacuum_step_hafnia_less_silica_eV": -1.678, "slab_gap_eV": 3.808, "highest_filled_state_shares": {"O": 0.93, "Si": 0.02, "Hf": 0.01, "Ac": 0.04}, "lowest_empty_state_shares": {"O": 0.48, "Si": 0.0, "Hf": 0.52, "Ac": 0.0}, "threshold_shift_V": -0.177, "largest_force_left_eV_per_angstrom": 0.124, "dopants": {"Ac": {"effective_coordination_number": 5.87, "oxygen_bond_angstrom": 2.549, "share_of_its_oxygens_on_Si": 0.48, "share_of_its_oxygens_on_Hf": 0.42}}, "Si_O_Si_bridges": 40, "oxygens_on_one_Si": 16, "O_O_bonds": 0}, "structure_from_the_learned_potentials": {"cell_angstrom": [10.5, 10.5, 32.0], "elements": "O O Si O O Si O Si Si O O O Si O O O O O O O O O O Si O O O O O Si Si O Si Si O O O O Si O O O O Si Si O Si Si Si O O Si Si O Si O O O Si O O O Si O Si O O Si O O O Si O O Hf O O O Hf O Hf O O O O O O Hf O O Hf O O O O O Hf O Hf O Hf O Hf O Hf Hf O Hf Hf Hf O Hf O O Hf O O Hf O Hf O Hf O O O O O O O O Hf Hf O Hf O O O O Hf O Hf O O O O Ac O O Ac O O Ac Ac O O Ac Ac O Ac O Ac Ac O Ac O Ac O Ac O O O O O O", "tags": "101110010000011110111100011001100101111000100010100000101101001000011010121221211211122112111121122211222212222121212122112212211112111222211212111111111111111111111111111111", "positions_angstrom": [[9.126, 7.038, 10.516], [4.267, 9.809, 8.969], [8.419, 10.47, 12.446], [1.53, 4.702, 14.291], [10.045, 10.382, 12.797], [1.011, 0.326, 6.922], [6.202, 9.382, 7.049], [8.211, 4.535, 15.914], [4.406, 6.244, 7.39], [1.91, 1.123, 5.82], [3.037, 5.492, 7.781], [6.726, 3.792, 5.361], [10.164, 8.204, 6.809], [1.268, 2.872, 11.861], [1.379, 8.157, 13.134], [6.515, 7.218, 11.136], [1.701, 0.141, 14.102], [7.624, 4.59, 7.779], [6.087, 3.28, 12.876], [8.228, 4.007, 14.274], [7.966, 1.419, 11.71], [2.759, 1.306, 10.123], [8.337, 10.475, 8.039], [10.288, 6.881, 9.35], [7.386, 8.302, 9.088], [2.052, 3.88, 9.592], [8.077, 9.296, 11.424], [5.408, 3.419, 7.643], [9.9, 5.67, 8.344], [5.749, 6.949, 12.508], [7.347, 4.327, 12.934], [10.489, 1.35, 7.627], [3.357, 1.663, 6.347], [2.386, 2.738, 10.717], [8.288, 2.269, 6.707], [3.452, 8.499, 15.532], [3.77, 3.301, 11.491], [4.641, 1.192, 13.101], [7.814, 7.969, 10.564], [9.252, 4.658, 5.857], [2.946, 2.609, 7.628], [0.332, 9.541, 6.196], [4.198, 6.58, 12.301], [2.288, 4.052, 7.956], [7.985, 3.82, 6.389], [8.599, 2.178, 9.343], [7.846, 2.716, 10.651], [4.647, 9.438, 7.428], [2.788, 10.266, 9.522], [0.233, 6.815, 6.174], [1.908, 10.267, 8.146], [6.268, 4.406, 8.632], [8.918, 1.454, 7.945], [4.84, 5.424, 6.025], [2.739, 4.048, 15.188], [10.433, 8.205, 8.423], [2.515, 9.359, 10.8], [6.542, 3.546, 10.023], [7.622, 9.087, 7.702], [1.113, 6.579, 10.152], [4.16, 0.255, 6.575], [5.475, 5.844, 8.599], [0.601, 9.449, 13.752], [4.175, 7.852, 7.181], [10.364, 5.351, 6.812], [8.543, 8.26, 6.649], [1.026, 4.237, 6.955], [4.505, 2.761, 12.823], [6.665, 5.752, 13.184], [4.233, 2.712, 5.431], [10.405, 8.94, 15.106], [5.255, 3.833, 6.046], [7.51, 4.299, 22.465], [6.577, 0.831, 26.579], [6.286, 2.683, 22.446], [6.58, 4.331, 26.589], [1.326, 0.829, 26.579], [2.426, 8.665, 18.124], [2.622, 9.572, 26.21], [0.332, 8.115, 22.932], [6.784, 6.181, 22.369], [9.347, 2.579, 24.82], [0.461, 0.175, 17.91], [10.38, 2.237, 20.704], [8.357, 9.965, 21.972], [9.019, 7.831, 26.631], [6.625, 6.078, 24.627], [1.59, 5.646, 20.157], [5.325, 7.72, 22.971], [6.622, 9.581, 24.622], [9.423, 8.073, 21.533], [7.84, 2.078, 21.305], [0.578, 7.328, 20.314], [3.065, 9.349, 21.344], [6.626, 2.588, 24.625], [8.414, 1.126, 18.691], [9.035, 4.004, 21.098], [1.374, 6.075, 24.627], [2.624, 2.575, 26.213], [6.578, 7.832, 26.58], [6.522, 9.402, 22.547], [6.154, 6.468, 20.512], [7.874, 9.578, 26.206], [4.094, 9.574, 24.82], [10.46, 0.829, 25.106], [7.874, 2.577, 26.21], [10.182, 7.835, 17.609], [7.874, 6.078, 26.212], [2.623, 6.073, 26.215], [10.459, 7.828, 25.106], [3.767, 7.825, 26.637], [4.11, 0.621, 20.987], [3.772, 4.323, 26.639], [7.956, 4.047, 19.329], [5.208, 7.825, 25.109], [7.861, 7.785, 22.815], [4.096, 6.076, 24.826], [9.106, 0.581, 20.533], [1.326, 7.825, 26.582], [10.463, 4.328, 25.11], [8.94, 8.959, 19.619], [1.528, 9.806, 22.518], [9.019, 0.826, 26.631], [9.346, 9.579, 24.814], [2.456, 5.938, 18.494], [3.767, 0.82, 26.633], [1.376, 2.585, 24.626], [0.365, 9.934, 20.84], [10.296, 4.069, 22.828], [4.99, 4.537, 22.951], [3.193, 5.493, 22.891], [5.213, 4.328, 25.113], [5.501, 0.841, 16.699], [1.045, 2.536, 22.429], [3.764, 0.774, 19.065], [4.099, 2.578, 24.826], [1.372, 9.576, 24.623], [9.022, 4.326, 26.633], [5.208, 0.826, 25.107], [5.529, 0.774, 22.939], [0.65, 8.938, 18.996], [1.33, 4.328, 26.588], [0.042, 4.55, 19.656], [9.347, 6.078, 24.823], [7.177, 3.452, 16.572], [0.305, 2.323, 14.035], [8.34, 3.923, 11.703], [2.595, 1.206, 22.227], [1.976, 5.838, 12.019], [5.746, 8.147, 13.58], [9.736, 4.429, 16.403], [10.356, 2.701, 17.95], [6.631, 1.654, 14.915], [2.248, 4.173, 21.785], [0.149, 0.814, 23.032], [3.616, 9.416, 12.871], [1.553, 6.958, 16.33], [9.331, 1.498, 15.782], [3.13, 0.156, 16.821], [2.041, 2.803, 16.009], [6.32, 2.323, 18.706], [5.335, 6.948, 15.752], [5.681, 9.788, 20.74], [8.924, 9.854, 16.688], [7.708, 10.37, 13.873], [4.396, 7.887, 19.679], [7.634, 6.012, 16.141], [7.987, 6.482, 18.727], [3.474, 5.275, 15.93], [3.093, 6.575, 21.369], [3.864, 3.414, 14.162], [5.108, 2.469, 20.87], [6.012, 7.652, 17.832], [8.748, 6.138, 21.145]]}, "structure_after_r2SCAN": {"cell_angstrom": [10.5, 10.5, 32.0], "elements": "O O Si O O Si O Si Si O O O Si O O O O O O O O O O Si O O O O O Si Si O Si Si O O O O Si O O O O Si Si O Si Si Si O O Si Si O Si O O O Si O O O Si O Si O O Si O O O Si O O Hf O O O Hf O Hf O O O O O O Hf O O Hf O O O O O Hf O Hf O Hf O Hf O Hf Hf O Hf Hf Hf O Hf O O Hf O O Hf O Hf O Hf O O O O O O O O Hf Hf O Hf O O O O Hf O Hf O O O O Ac O O Ac O O Ac Ac O O Ac Ac O Ac O Ac Ac O Ac O Ac O Ac O O O O O O", "tags": "101110010000011110111100011001100101111000100010100000101101001000011010121221211211122112111121122211222212222121212122112212211112111222211212111111111111111111111111111111", "positions_angstrom": [[9.119, 7.037, 10.508], [4.267, 9.809, 8.969], [8.27, 10.461, 12.461], [1.336, 4.739, 14.298], [9.877, 10.396, 12.839], [1.011, 0.326, 6.922], [6.202, 9.382, 7.049], [8.048, 4.659, 15.836], [4.406, 6.244, 7.39], [1.91, 1.123, 5.82], [3.037, 5.492, 7.781], [6.726, 3.792, 5.361], [10.164, 8.204, 6.809], [1.186, 2.852, 11.839], [1.176, 8.174, 13.141], [6.491, 7.178, 11.098], [1.488, 0.127, 14.181], [7.624, 4.59, 7.779], [6.002, 3.263, 12.796], [8.09, 4.051, 14.235], [7.883, 1.419, 11.7], [2.746, 1.302, 10.12], [8.337, 10.475, 8.039], [10.288, 6.881, 9.35], [7.386, 8.302, 9.088], [1.982, 3.85, 9.556], [7.994, 9.291, 11.415], [5.408, 3.419, 7.643], [9.9, 5.67, 8.344], [5.656, 6.984, 12.448], [7.23, 4.341, 12.874], [10.489, 1.35, 7.627], [3.357, 1.663, 6.347], [2.315, 2.727, 10.706], [8.288, 2.269, 6.707], [3.205, 8.466, 15.399], [3.678, 3.362, 11.453], [4.36, 1.347, 13.241], [7.791, 7.949, 10.567], [9.252, 4.658, 5.857], [2.946, 2.609, 7.628], [0.332, 9.541, 6.196], [4.101, 6.64, 12.243], [2.288, 4.052, 7.956], [7.985, 3.82, 6.389], [8.599, 2.178, 9.343], [7.812, 2.705, 10.646], [4.647, 9.438, 7.428], [2.778, 10.26, 9.533], [0.233, 6.815, 6.174], [1.908, 10.267, 8.146], [6.268, 4.406, 8.632], [8.918, 1.454, 7.945], [4.84, 5.424, 6.025], [2.589, 4.084, 15.137], [10.433, 8.205, 8.423], [2.461, 9.334, 10.772], [6.517, 3.531, 9.997], [7.622, 9.087, 7.702], [1.136, 6.565, 10.088], [4.16, 0.255, 6.575], [5.475, 5.844, 8.599], [0.4, 9.438, 13.801], [4.175, 7.852, 7.181], [10.364, 5.351, 6.812], [8.543, 8.26, 6.649], [1.026, 4.237, 6.955], [4.372, 2.887, 12.832], [6.522, 5.746, 13.13], [4.233, 2.712, 5.431], [10.174, 8.918, 15.143], [5.255, 3.833, 6.046], [6.87, 4.17, 22.454], [5.975, 0.715, 26.552], [5.651, 2.545, 22.382], [5.978, 4.214, 26.562], [0.724, 0.713, 26.553], [1.887, 8.752, 17.978], [2.019, 9.455, 26.184], [-0.304, 8.001, 22.939], [6.17, 6.059, 22.309], [8.745, 2.463, 24.793], [-0.413, 0.143, 18.321], [9.682, 2.082, 20.715], [7.645, 9.915, 21.901], [8.417, 7.715, 26.605], [6.023, 5.961, 24.601], [0.968, 5.596, 20.206], [4.68, 7.609, 22.969], [6.02, 9.464, 24.595], [8.766, 8.01, 21.53], [7.156, 1.961, 21.213], [-0.116, 7.226, 20.312], [2.168, 9.321, 20.897], [6.024, 2.471, 24.599], [7.562, 0.999, 18.587], [8.396, 3.887, 21.096], [0.772, 5.959, 24.601], [2.022, 2.458, 26.186], [5.976, 7.716, 26.554], [5.856, 9.305, 22.51], [5.508, 6.285, 20.487], [7.271, 9.461, 26.179], [3.492, 9.457, 24.793], [9.858, 0.712, 25.079], [7.272, 2.461, 26.183], [9.752, 7.835, 17.635], [7.272, 5.962, 26.186], [2.021, 5.956, 26.188], [9.857, 7.712, 25.08], [3.165, 7.709, 26.611], [3.446, 0.525, 20.834], [3.17, 4.207, 26.613], [7.44, 3.947, 19.307], [4.606, 7.709, 25.083], [7.195, 7.711, 22.784], [3.494, 5.959, 24.8], [8.391, 0.419, 20.35], [0.724, 7.708, 26.556], [9.861, 4.212, 25.083], [8.218, 8.789, 19.63], [0.871, 9.7, 22.436], [8.416, 0.709, 26.604], [8.743, 9.463, 24.787], [1.906, 6.004, 18.613], [3.164, 0.704, 26.606], [0.774, 2.468, 24.6], [-0.416, 9.769, 20.921], [9.692, 3.933, 22.845], [4.366, 4.424, 22.94], [2.571, 5.378, 22.887], [4.611, 4.211, 25.087], [5.088, 1.028, 16.566], [0.408, 2.41, 22.352], [3.324, 0.848, 18.926], [3.497, 2.461, 24.799], [0.77, 9.46, 24.597], [8.42, 4.21, 26.607], [4.606, 0.709, 25.081], [4.887, 0.664, 22.938], [0.221, 8.886, 19.062], [0.727, 4.211, 26.561], [-0.522, 4.434, 19.74], [8.744, 5.962, 24.797], [7.1, 3.539, 16.576], [0.147, 2.33, 14.033], [8.28, 3.932, 11.685], [1.961, 1.063, 22.155], [1.892, 5.824, 12.036], [5.64, 8.179, 13.516], [9.566, 4.593, 16.371], [9.462, 2.687, 17.96], [6.517, 1.739, 14.894], [1.629, 4.073, 21.79], [-0.431, 0.696, 23.042], [3.455, 9.441, 12.92], [1.109, 6.949, 16.26], [9.054, 1.454, 15.761], [2.805, 0.174, 16.606], [2.043, 2.662, 15.713], [5.594, 2.363, 18.626], [5.006, 6.848, 15.605], [4.93, 9.638, 20.748], [8.468, 9.727, 16.657], [7.478, 10.362, 13.838], [3.796, 7.708, 19.536], [7.405, 6.113, 16.013], [7.53, 6.467, 18.691], [3.163, 5.223, 16.117], [2.439, 6.539, 21.44], [3.837, 3.828, 14.055], [4.429, 2.377, 20.86], [5.548, 7.542, 17.768], [8.103, 6.026, 21.184]]}, "run_times": ["melt and quench of 2 cells with the learned potential PET-MAD, 64 runs (174 atoms): 2,699 to 5,147 s each on 4 vCPUs (AMD EPYC, Intel Xeon).", "r²SCAN relaxation, 128 runs (174 atoms): 419 to 4,135 s each on 16 vCPUs (AMD EPYC, Intel Xeon).", "a step, with no result as it stopped with an error, 8 runs: 7 to 9 s each on 16 vCPUs (AMD EPYC, Intel Xeon)."]}